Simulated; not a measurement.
{"formula": "W2Ru6B", "space_group": "Fm-3m", "property": "electric field gradients and quadrupole couplings", "method": {"name": "r²SCAN", "program": "dft", "known_error": "In our tests on 74 crystals, 83 quadrupole couplings of various elements lay typically 10% from the measured ones, and within 25% four times in five, though small ones can be far off."}, "notes": ["The gradients are for atoms at rest. Vzz is the tensor's principal value of largest size. A coupling is the size of eQVzz/h, for the isotope's tabulated quadrupole moment Q (Stone, IAEA, INDC(NDS)-0833, 2021).", "Spin–orbit coupling is left out, which can move the gradients at and beside W. In our tests it moved some heavy elements' by next to nothing, and Bi's in Bi₂Se₃ by over half."], "values": {"sites": {"W": {"Vzz_1e21_V_per_m2": 0.0}, "Ru": {"Vzz_1e21_V_per_m2": -4.5, "asymmetry": 0.0, "Vzz_axis": "along ⟨100⟩ (towards a neighbouring B)", "isotope": "101Ru", "quadrupole_coupling_size_MHz": 50.1, "highest_NQR_line_MHz": 15.0}, "B": {"Vzz_1e21_V_per_m2": 0.0}}}, "structure": {"cell": {"a": 7.826}, "sites": [["W", "8c", 0.25, 0.25, 0.25], ["Ru", "24e", 0.2585, 0, 0], ["B", "4a", 0, 0, 0]], "relaxed_in": "r²SCAN", "starting_structure": "a calculated one from the Alexandria database"}, "ground_state": {"method": "r²SCAN", "program": "dft", "energy_above_hull_meV_per_atom": 20, "magnetic_order": "none"}, "notes_on_the_results": {"notes": ["Among the atoms of Ru, Vzz lies along 3 different directions.", "By Löwdin's projections, Ru's d orbitals hold 7.25 electrons, and dxy + dx²−y² − (dxz + dyz)/2 − dz² is +0.02, with z along the axis of Vzz. These counts move charge from anions to cations, so they compare only between sites with like neighbours, and to about 0.03 electron. A positive imbalance makes Vzz more positive, but uneven p orbitals, which aren't counted, often outweigh it."]}, "run_times": {"this_property": ["r²SCAN single point with electric field gradients, 2 runs (9 atoms): 10 s (12×12×12 k-mesh) and 15 s (15×15×15 k-mesh) on 4 vCPUs (AMD EPYC).", "r²SCAN single point (9 atoms, 9×9×9 k-mesh): 10 s on 4 vCPUs (AMD EPYC).", "Together these used 2.3 vCPU-minutes."]}}